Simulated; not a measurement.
{"formula": "TlZnVF6", "space_group": "Imma", "property": "orbital make-up of the electronic states", "method": {"name": "r²SCAN+U (U = 1 eV on V), with Löwdin's projections of the states", "program": "our DFT code", "known_error": "In our tests on eleven compounds of Cr to Ni, VASP's U, which acts on other orbitals than our DFT code's, gave the d states 1 to 9 points more of the valence edge, in one made the lowest empty state another band's, and moved the d states' centre up by up to 0.4 eV and the anion's p down by up to 0.6 in the five where those were compared, while another choice of orbitals often changes a share by 10 to 60% of itself."}, "notes": ["Our DFT code projects the states on free atoms' orbitals, made orthogonal by Löwdin's method, and our own script averages over energy, so counts and shares are approximate.", "A shell's centre is the mean energy of the middle 80% of its filled states, over all its element's atoms, and its marks are the means around their 10% and 90% points. Its count includes its share of the bonds, so a formally empty shell has one too.", "What a shell has below the lowest energy that is counted, as in the 2s bands of N, O and F, is left out, so its count can be short.", "In our tests against measurement (in arXiv:1505.05245 and arXiv:2007.11150), r²SCAN put the d states of Zn and Cd 1.6 to 3.2 eV too high.", "Energies are from the valence-band top, and states are counted down to −12 eV, or −17 for Tl 6s and Zn 3d. A shell may have gaps between its marks, so its centre is a mean and needn't be a level. Weight in a distant band can pull a mark far out, and the centre too.", "The U lowers the filled states of the shell that it acts on and raises the empty ones, so these figures depend on its size.", "The shares of the highest filled and the lowest empty state are means over any states that are degenerate with them. Those within 0.3 eV can differ, since a flatter band nearby can outweigh that state.", "The rest of the states lies in shells that aren't named, such as most elements' outer s, or in no orbital, as between the atoms. Most metals' empty p shells aren't projected on, so their neighbours' counts and shares take in part of that weight.", "These states are calculated without spin–orbit coupling, which would split Tl 6p.", "The remaining notes are on the crystal's structure and ground state.", "In our tests on five chlorides and bromides, the gap in r²SCAN with a U was up to 1.5 eV too narrow. We have tested no fluoride, whose gap may be several eV too narrow.", "r²SCAN+U can choose the wrong magnetic order, or give one to a crystal that really has none."], "caution": "The crystal's structure or ground state is in some doubt; see the notes after the results.", "values": {"filled_shells": {"Tl 6s": {"electrons_per_atom": 1.9, "centre_eV": -4.28, "lower_mark_eV": -6.3, "upper_mark_eV": -3.0}, "Tl 6p": {"electrons_per_atom": 0.3, "centre_eV": -4.85, "lower_mark_eV": -6.4, "upper_mark_eV": -2.8}, "Zn 3d": {"electrons_per_atom": 10.0, "centre_eV": -4.8, "lower_mark_eV": -6.6, "upper_mark_eV": -2.8}, "V 3d": {"electrons_per_atom": 2.9, "centre_eV": -2.3, "lower_mark_eV": -6.4, "upper_mark_eV": 0.0}, "F 2p": {"electrons_per_atom": 5.7, "centre_eV": -4.85, "lower_mark_eV": -6.6, "upper_mark_eV": -3.2}}, "shares_within_0.3_eV_of_the_valence_band_top_percent": {"V 3d": 81, "F 2p": 17, "Tl 6p": 1, "the rest": 1}, "shares_within_0.3_eV_of_the_conduction_band_bottom_percent": {"V 3d": 87, "F 2p": 10, "Tl 6p": 2, "the rest": 1}, "shares_of_the_highest_filled_state_percent": {"V 3d": 79, "F 2p": 18, "Zn 3d": 1, "Tl 6p": 1, "the rest": 1}, "shares_of_the_lowest_empty_state_percent": {"V 3d": 86, "F 2p": 9, "Tl 6p": 4, "the rest": 1}}, "structure": {"cell": {"a": 7.184, "b": 7.465, "c": 10.368}, "sites": [["Tl", "4e", 0, 0.25, 0.5876], ["Zn", "4c", 0.25, 0.25, 0.25], ["V", "4a", 0, 0, 0], ["F", "4e", 0, 0.25, 0.3295], ["F", "4e", 0, 0.25, 0.9367], ["F", "16j", 0.1927, 0.0507, 0.1222]], "relaxed_in": "r²SCAN+U (U = 1 eV on V)", "starting_structure": "a calculated one from the Alexandria database"}, "ground_state": {"method": "r²SCAN+U", "program": "our DFT code", "energy_above_hull_meV_per_atom": 14, "magnetic_order": "antiferromagnetic"}, "notes_on_the_results": {"notes": ["The remaining notes are on the crystal's structure and ground state.", "The electrons with a U may settle in several states, and this is the lowest that a search found in this cell."]}, "run_times": {"this_property": ["Our DFT code, r²SCAN+U single point with density of states (18 atoms, 5×5×5 k-mesh, 11×11×11 k-mesh for the density of states, spin-polarised): 2.8 min on 16 vCPUs (Intel Xeon)."]}}